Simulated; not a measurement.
{"formula": "TaCoAl5", "space_group": "P4/mmm", "property": "relaxed structure and formation energy", "method": {"name": "r²SCAN", "program": "dft", "known_error": "On alloys and other crystals with few anions or none in our tests, it missed measured formation enthalpies by 0.05 eV per atom and volumes by 1.5% on average. Its competing phases and elements may have used any of our builds. Put on one zero, their energies agreed within 0.13 meV per atom in nine of ten, but about one magnetic run in fifty ended in another state."}, "notes": ["A learned potential took the relaxation's first steps, and DFT finished it. No distortion of lower symmetry was looked for, except any that an order of spins or orbitals brings, so the crystal may be unstable against one.", "The values with spin–orbit coupling rest on a further run, with no atom moved. All the others leave it out.", "The hull is built from a list of measured and predicted phases of these elements, in the same method. Most of those were relaxed by a learned potential and then loosely by DFT, which in a few left the potential's cell as it was.", "In our tests the cohesive energies of 22 transition metals missed by 0.4 eV per atom on average, and a compound carries its elements' errors in proportion.", "The states at the Fermi level are averaged over about 0.1 eV.", "A label such as Al1 counts that element's sites, in the structure's order.", "The formation energy is relative to bcc Ta, ferromagnetic fcc Co (lower in r²SCAN than its usual form) and fcc Al.", "Our list of phases has no other structure of this formula, so none was compared.", "r²SCAN puts the magnetic metals Cr, Fe and Co too low in energy beside many of their compounds, so one that has been made can seem unstable, most of all where that element is among its competing phases. In our tests, the formation energies of CoSb, Co₂P, Zr₂Co, HfCo₂, FeGe, FeSi and Cr₃Si lay about 0.1 to 0.2 eV per atom above measured ones, but those of Pt's alloys with Cr or Fe (CrPt₃, FePt, FePt₃ and Fe₃Pt) lay about as far below."], "values": {"formation_energy_eV_per_atom": -0.301, "energy_above_hull_meV_per_atom": 97, "cohesive_energy_eV_per_atom": 4.68, "band_gap_eV": 0.0, "states_at_fermi_level_per_eV_per_atom": 0.43, "unenhanced_sommerfeld_coefficient_mJ_per_K2_per_mol_of_atoms": 1.02, "density_g_per_cm3": 5.87, "volume_Å3_per_atom": 15.13, "magnetic_order": "none", "formation_energy_with_spin_orbit_eV_per_atom": -0.298, "band_gap_with_spin_orbit_eV": 0.0, "states_at_fermi_level_with_spin_orbit_per_eV_per_atom": 0.44, "dimensions_of_bonding": 3, "is_polar": false, "nearest_neighbours_Å": {"Co–Al": 2.4, "Al–Al": 2.6, "Ta–Al": 2.81}, "neighbours": {"Ta": "12 Al (8 at 2.81 and 4 at 2.86 Å) and 2 Co at 3.25 Å", "Co": "8 Al at 2.40 Å and 2 Ta at 3.25 Å", "Al1": "8 Al at 2.81 Å and 4 Ta at 2.86 Å [cuboctahedron]", "Al2": "2 Co at 2.40 Å, 7 Al (1 at 2.60, 2 at 2.81 and 4 at 2.86 Å) and 2 Ta at 2.81 Å"}, "lowest_mixture_of_other_formulas": [{"formula": "TaAl3", "space_group": "I4/mmm", "share_of_atoms": 0.571, "formation_energy_eV_per_atom": -0.369, "structure_is_from": "the Materials Project"}, {"formula": "Co2Al5", "space_group": "P6_3/mmc", "share_of_atoms": 0.333, "formation_energy_eV_per_atom": -0.408, "structure_is_from": "the Materials Project"}, {"formula": "CoAl", "space_group": "Pm-3m", "share_of_atoms": 0.095, "formation_energy_eV_per_atom": -0.537, "structure_is_from": "the Materials Project"}], "energy_above_that_mixture_meV_per_atom": 97}, "structure": {"cell": {"a": 4.038, "c": 6.496}, "sites": [["Ta", "1a", 0, 0, 0], ["Co", "1b", 0, 0, 0.5], ["Al", "1c", 0.5, 0.5, 0], ["Al", "4i", 0, 0.5, 0.3002]], "relaxed_in": "r²SCAN", "before_relaxation": {"source": "a calculated one from the Alexandria database", "space_group": "P4/mmm", "cell": {"a": 4.064, "c": 6.549}, "sites": [["Ta", "1a", 0, 0, 0], ["Co", "1b", 0, 0, 0.5], ["Al", "1c", 0.5, 0.5, 0], ["Al", "4i", 0, 0.5, 0.2993]]}}, "notes_on_the_results": {"notes": ["No lower state came from starting with parallel or opposed spins."]}, "run_times": {"relaxation_and_ground_state": ["The learned potential PET-OMat, first guess at the structure, which DFT may not use (7 atoms): 7 s on 4 vCPUs (Intel Xeon).", "r²SCAN single point, 10 runs: from 3 s (7 atoms, 294 k-points, light settings) to 19 s (14 atoms, 144 k-points, spin-polarised, light settings) on 4 vCPUs, summing to 70 s.", "r²SCAN relaxation (7 atoms, 384 k-points, 5 steps): 6 s on 4 vCPUs (AMD EPYC).", "r²SCAN single point with band energies (7 atoms, 392 k-points, bands at 193 k-points): 6 s on 4 vCPUs (AMD EPYC).", "r²SCAN single point with density of states (7 atoms, 245 k-points, 1,960-point k-mesh for the density of states): 6 s on 4 vCPUs (AMD EPYC).", "r²SCAN+SOC single point with density of states (7 atoms, 245 k-points, 1,960-point k-mesh for the density of states): 9 s on 16 vCPUs (Intel Xeon).", "Together these used 8.7 vCPU-minutes."]}}